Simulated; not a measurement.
{"formula": "CaMg5Ga2", "space_group": "Immm", "property": "electric field gradients and quadrupole couplings", "method": {"name": "r²SCAN", "program": "dft", "known_error": "In our tests on 74 crystals, 83 quadrupole couplings of various elements lay typically 10% from the measured ones, and within 25% four times in five, though small ones can be far off."}, "notes": ["The gradients are for atoms at rest. Vzz is the tensor's principal value of largest size. A coupling is the size of eQVzz/h, for the isotope's tabulated quadrupole moment Q (Stone, IAEA, INDC(NDS)-0833, 2021). A site's number counts its element's sites in the structure's order."], "caution": "Some of these results are doubtful; see the notes after them.", "values": {"sites": {"Ca": {"Vzz_1e21_V_per_m2": 2.51, "asymmetry": 0.28, "isotope": "43Ca", "quadrupole_coupling_size_MHz": 2.47, "highest_NQR_line_MHz": 0.526}, "Mg1": {"Vzz_1e21_V_per_m2": -1.66, "asymmetry": 0.72, "isotope": "25Mg", "quadrupole_coupling_size_MHz": 7.98, "highest_NQR_line_MHz": 2.21}, "Mg2": {"Vzz_1e21_V_per_m2": -0.77, "asymmetry": 0.74, "isotope": "25Mg", "quadrupole_coupling_size_MHz": 3.72, "highest_NQR_line_MHz": 1.03}, "Ga": {"Vzz_1e21_V_per_m2": 2.14, "asymmetry": 0.44, "Vzz_axis": "along c (towards a neighbouring Mg)", "isotope": "69Ga", "quadrupole_coupling_size_MHz": 8.85, "highest_NQR_line_MHz": 4.57}}}, "structure": {"cell": {"a": 4.372, "b": 8.253, "c": 10.214}, "sites": [["Ca", "2a", 0, 0, 0], ["Mg", "2d", 0.5, 0, 0.5], ["Mg", "8l", 0, 0.1816, 0.3405], ["Ga", "4j", 0.5, 0, 0.2309]], "relaxed_in": "r²SCAN", "starting_structure": "a calculated one from the Alexandria database"}, "ground_state": {"method": "r²SCAN", "program": "dft", "energy_above_hull_meV_per_atom": 13, "magnetic_order": "none"}, "notes_on_the_results": {"notes": ["By Löwdin's projections, Ga's p orbital along the axis of Vzz holds 1.19 electrons, and the two across it 1.28 each on average. These counts move charge from anions to cations, so they compare only between sites with like neighbours, and to about 0.03 electron. In our tests an imbalance of under 0.2 electron followed the gradient poorly.", "At Ca, Mg1 and Mg2, a coarser mesh of k-points may change the gradient by up to a quarter, or by 0.04 × 10²¹ V/m² where it is small."]}, "run_times": {"this_property": ["r²SCAN single point with electric field gradients, 2 runs (8 atoms): 10 s (1,152 k-points) and 14 s (2,304 k-points) on 16 vCPUs (AMD EPYC).", "r²SCAN single point (8 atoms, 540 k-points): 24 s on 4 vCPUs (AMD EPYC).", "Together these used 8.0 vCPU-minutes."]}}